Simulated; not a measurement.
{"formula": "Ag3P11", "space_group": "Cm", "property": "effective masses", "method": {"name": "r²SCAN without spin–orbit coupling or phonons, as the bare bands' conductivity masses, averaged over each edge's carriers at 300 K", "program": "The DFT code and BoltzTraP2 26.3.1", "known_error": "In our tests against HSE06 with spin–orbit coupling, r²SCAN's mean masses were 8% off for the electrons of 12 semiconductors and 13% off for the holes of nine, which were mostly too light."}, "notes": ["A carrier's mass is the harmonic mean over directions.", "The distance to the next band is the least at one k-point, among the states within 0.1 eV of the edge.", "Coordinates of k are in the reciprocal axes of the conventional cell."], "structure": {"cell": {"a": 13.048, "b": 7.585, "c": 6.637, "beta": 118.92}, "sites": [["Ag", "2a", 0, 0, 0], ["Ag", "2a", 0.2929, 0, 0.027], ["Ag", "2a", 0.5896, 0, 0.7993], ["P", "2a", 0.0839, 0, 0.7258], ["P", "2a", 0.4926, 0, 0.0499], ["P", "2a", 0.811, 0, 0.0413], ["P", "4b", 0.0217, 0.2443, 0.5283], ["P", "4b", 0.081, 0.2711, 0.2634], ["P", "4b", 0.2635, 0.3506, 0.4993], ["P", "4b", 0.334, 0.2774, 0.2689]], "relaxed_in": "r²SCAN", "starting_structure": "a measured one from the Crystallography Open Database"}, "values": {"electron_mass_mₑ": 0.62, "electron_masses_by_direction_mₑ": {"at 17° from the normal to the ab plane": 0.44, "at 17° from a": 0.66, "along b": 0.97}, "electron_density_of_states_mass_mₑ": 1.7, "effective_density_of_conduction_states_at_300_K_per_cm3": 5.5e+19, "conduction_bottom_at": "near k = (0.36, 0.32, −0.36)", "distance_to_the_next_conduction_band_eV": 0.32, "hole_mass_mₑ": 0.39, "hole_masses_by_direction_mₑ": {"at 12° from c": 0.24, "at 12° from the normal to the bc plane": 0.51, "along b": 0.68}, "hole_density_of_states_mass_mₑ": 0.41, "effective_density_of_valence_states_at_300_K_per_cm3": 6.7e+18, "valence_top_at": "Γ", "distance_to_the_next_valence_band_eV": 0.5}, "ground_state": {"method": "r²SCAN", "program": "dft", "energy_above_hull_meV_per_atom": 0, "magnetic_order": "none"}, "notes_on_the_results": {"notes": ["The remaining notes are on the crystal's structure and ground state.", "At its size, the gap in r²SCAN is typically 20 to 40% too narrow, by our tests, and can be under half the real one."]}, "run_times": {"this_property": ["r²SCAN single point with band energies, 6 runs (14 atoms, 75 k-points): from 22 s (bands at 52 k-points) to 58 s (bands at 254 k-points) on 16 vCPUs, summing to 3.4 min.", "r²SCAN single point with band energies (14 atoms, 75 k-points, bands at 1 k-point): 15 s on 4 vCPUs (AMD EPYC).", "BoltzTraP2, band interpolation and Boltzmann transport (14 atoms, 4 bands, 796 irreducible k-points): 18 s on 4 vCPUs (Intel Xeon).", "Together these used 56 vCPU-minutes."]}}